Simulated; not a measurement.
{"formula": "CoPa6Cl15", "space_group": "Im-3m", "property": "Bader charges", "method": {"name": "r²SCAN+U+rVV10 (U = 2.3 eV on Co), with Bader's analysis of the density", "program": "our DFT code", "known_error": "In our tests on over 100 crystals, our DFT code's and VASP's mean charges of an element differed by 0.01 e in the median, and by about 0.3 e at most, in perchlorates, where our DFT code's match a calculation with all the electrons."}, "notes": ["A Bader charge is not an oxidation state: in a salt it's usually smaller, and in an alloy it also counts how the atoms share the space.", "Our own script averages the atoms' charges, and gives any maximum of the density on a bond between two like atoms of a non-metal or metalloid to those atoms.", "The values leave out spin–orbit coupling.", "The remaining notes are on the crystal's structure and ground state.", "Few compounds of Pa have been made, so a missing competing phase is likelier than usual.", "A partly filled 5f shell has several states in r²SCAN, and a calculation can end in one that is up to 0.1 eV per atom above the lowest, with another gap and another ranking of the magnetic orders.", "r²SCAN puts the filled 5f levels of protactinium too high and the empty ones too low, so the real gap may be much wider than r²SCAN's, as it was by 1.5 to 2 eV in our tests of three dioxides.", "The ground state's two gaps alone don't show whether spin–orbit coupling has inverted the bands.", "With spin–orbit coupling a gap in r²SCAN+U+rVV10 is usually too narrow, unless the bands are inverted, so it needn't be nearer the real one than the gap without.", "r²SCAN+U+rVV10 can choose the wrong magnetic order, or give one to a crystal that really has none."], "caution": "The crystal's structure or ground state is in some doubt; see the notes after the results.", "structure": {"cell": {"a": 10.918}, "sites": [["Co", "2a", 0, 0, 0], ["Pa", "12e", 0.2455, 0, 0], ["Cl", "6b", 0, 0.5, 0.5], ["Cl", "24h", 0, 0.2514, 0.2514]], "relaxed_in": "r²SCAN+U+rVV10 (U = 2.3 eV on Co)", "starting_structure": "a calculated one from the Alexandria database"}, "values": {"mean_charges_e": {"Co": -2.17, "Pa": 2.06, "Cl": -0.68}, "mean_basin_volumes_Å3": {"Co": 22.5, "Pa": 21.5, "Cl": 32.8}}, "ground_state": {"method": "r²SCAN+U+rVV10", "program": "our DFT code", "energy_above_hull_meV_per_atom": 120, "magnetic_order": "ferrimagnetic"}, "notes_on_the_results": {"notes": ["The remaining notes are on the crystal's structure and ground state.", "The lowest calculated mixture of competing phases rests on the fitted energy of Co, with which that metal's compounds are usually off by 0.1 eV for each of its atoms, and seldom by over 0.3. Alloys and other metal-rich compounds of Co are left out in r²SCAN+U+rVV10, and one of them might lower the mixture.", "The ground state's moments on protactinium are the spins alone, without the orbital moments that spin–orbit coupling brings. The real moments on protactinium, and their order, may be quite different, or they may vanish."]}, "run_times": {"this_property": ["Our DFT code, r²SCAN+U+rVV10 single point with Bader charges (22 atoms, 4×4×4 k-mesh, spin-polarised): 2.1 min on 16 vCPUs (Intel Xeon)."]}}